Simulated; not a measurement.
{"property": "how strain changes a hop's barrier", "host": "3C-SiC", "formula": "SiC", "defect": "an interstitial Ca", "symbol": "Ca_i", "method": "Plane-wave PAW DFT, in a supercell of 256 sites with one k-point away from Γ, Gaussian smearing of 0.01 eV and no symmetry, at 0 K and without vibrations, dispersion or spin–orbit coupling. The starts are the lowest form and the highest saddle of the lowest path for long-range travel that a search with elastic bands had found in r²SCAN, without strain and with an older build. r²SCAN relaxed the atoms to 0.005 eV/Å without strain, and to 0.01 at each strain of the series. The saddle, to twice those forces, came from a minimum-mode search that tested its curvature and order once but not its ends, and was mostly followed by relaxations across that mode and our own Newton steps along it. HSE06 and PBEsol each moved the atoms again, without strain. Each method has its own lattice and elastic constants, and its cutoff's middle is 450 eV in r²SCAN, 390 eV in HSE06 and 390 eV in PBEsol. Each relaxed cell was searched for lower electronic states. A strained one starts from the unstrained structure and magnetic order, so another form may come lower under strain. Dipoles come from the stress less the perfect supercell's, averaged over the defect's own symmetry. Charged formation energies have Kumagai and Oba's correction, with r²SCAN's static permittivity and its slope in the strain. Their dipoles take the band edge's own slope, in place of the program's estimated offset. A barrier is a plain difference of energies.", "known_error": "This kind missed its check against measurements. The main methods missed five measured migration volumes, all small, by 93% of their mean size on average. Only one was in a host with a gap, germanium, where r²SCAN has the right sign but over twice the size. No saddle's anisotropy was checked. A migration volume can depend on the supercell's size, mostly in oxides and Ge. In r²SCAN a larger supercell changed 13 of 77 migration volumes by over 10% and 0.5 Å³, with a median of 19% among those. Ten of them were among the 32 in oxides, and two among the five in Ge.", "definitions": "Strain and stress are positive in tension. The conventional cell's a lies along x and its b in the plane of x and y, and tensors are listed as xx, yy, zz, yz, xz and xy. The elastic dipole is minus the formation energy's slope in the strain, with the atoms' chemical potentials fixed. The relaxation volume is that energy's slope in the pressure, where 1 Å³ is 6.24 meV/GPa. It's the crystal's change of volume at a fixed number of sites. An atom's listed neighbours are only its nearest, and may leave out bonds that are over about a tenth longer. A charged defect's values depend on where its electrons go, and have the Fermi level tied to the valence band's top unless they name the conduction band. Where a strain splits either edge, dipoles and slopes take its mean. The barrier is the saddle's energy over the lowest form's, which needn't lie beside it, and leaves out the defect's formation. The migration dipole is the saddle's less the mean over the lowest form's orientations, and a positive migration volume means that pressure raises the barrier. Under biaxial strain the crystal is a film on the named plane with a free face, and under uniaxial stress a bar along the named direction with free sides, both by linear elasticity. Slopes are for the printed orientation under each equivalent plane or direction. The series takes at each sign the one that lowers the energy most, as if the defect could turn, and does so for the form and the saddle separately, so it gives the easiest copy of this hop, which needn't be enough for long-range travel. The barrier's slopes hold only while a strain splits the lowest form's orientations by less than kT.", "notes": ["In its lowest form the added Ca has taken a site of Si, and the atom between the sites is the Si that it ousted.", "Another saddle on the path lay within 0.15 eV of this one, and could become the highest under strain.", "This charge needn't be the stable one at a given Fermi level."], "host_crystal": {"space_group": "F-43m", "a_b_c_Å": {"r²SCAN": [4.357, 4.357, 4.357], "HSE06": [4.349, 4.349, 4.349], "PBEsol": [4.356, 4.356, 4.356]}, "volume_per_atom_Å3": {"r²SCAN": 10.34, "HSE06": 10.28, "PBEsol": 10.33}, "bulk_modulus_GPa": {"r²SCAN": 226, "HSE06": 232, "PBEsol": 221}, "elastic_constants_in_r²SCAN_GPa": {"C11": 413, "C12": 133, "C44": 260}, "band_gap_eV": {"r²SCAN": 1.72, "HSE06": 2.22, "PBEsol": 1.24}, "gap_under_pressure_meV_per_GPa": {"r²SCAN": -2.8, "HSE06": -2.6, "PBEsol": -4.0}}, "lowest_form": {"charge": 2, "net_spin_μB": 0, "structure_in_r²SCAN": {"point_group_within_0.04_Å": "mm2", "in_words": "One Ca has 2 C at 2.14 Å, 2 C at 2.38 Å, 1 Si at 2.55 Å and 4 Si at 2.89 Å, and lies 0.43 Å from a site of Si, which in the perfect crystal has 4 neighbours at a mean 1.89 Å. One Si lies between the sites, with 4 C at 1.81 to 1.86 Å, 5 Si at 2.39 to 2.42 Å and 1 Ca at 2.55 Å. The host's other largest moves are C by 0.47 Å and C by 0.47 Å.", "nearest_atoms_Å": ["Ca 0.00 0.00 -1.28", "Si 0.00 0.00 1.28", "C -1.15 -1.15 0.47", "C 1.15 1.15 0.47", "C 1.05 -1.05 2.40", "C -1.05 1.05 2.40", "C 1.37 -1.37 -2.19", "C -1.37 1.37 -2.19", "Si -0.03 -2.39 1.37", "Si 2.39 0.03 1.37", "Si -2.39 -0.03 1.37", "Si 0.03 2.39 1.37", "Si 0.00 0.00 3.70", "Si 0.07 -2.25 -3.09", "Si 2.25 -0.07 -3.09", "Si -2.25 0.07 -3.09", "Si -0.07 2.25 -3.09"]}, "Bader_charges_and_volumes_in_r²SCAN": "Ca +1.32 e and 10.6 Å³; Si +2.99 e and 3.4 Å³; the perfect host's C -2.89 e and 16.4 Å³; the perfect host's Si +2.89 e and 4.2 Å³", "elastic_dipole_eV": {"r²SCAN": [29.3, 29.3, 31.3, 0.0, 0.0, -9.4], "HSE06": [29.4, 29.4, 31.1, 0.0, 0.0, -9.3], "PBEsol": [27.9, 27.9, 29.9, 0.0, 0.0, -8.3]}, "relaxation_volume_Å3": {"r²SCAN": 21.2, "HSE06": 20.7, "PBEsol": 20.7}, "relaxation_volume_with_the_Fermi_level_at_the_conduction_band_Å3": {"r²SCAN": 20.3, "HSE06": 19.9, "PBEsol": 19.4}}, "saddle": {"charge": 2, "net_spin_μB": 0, "structure_in_r²SCAN": {"point_group_within_0.04_Å": "m", "in_words": "One Ca lies between the sites, with 1 C at 2.09 Å, 4 Si at 2.21 to 2.37 Å, 4 C at 2.27 to 2.34 Å and 1 C at 2.62 Å. One Si lies between the sites, with 1 C at 1.74 Å, 2 C at 1.93 Å and 1 Ca at 2.28 Å. A site of Si, which in the perfect crystal has 4 neighbours at a mean 1.89 Å, is empty, with 2 C at 1.97 Å, 1 C at 2.12 Å and 1 C at 2.30 Å from its middle. The host's other largest moves are C by 0.42 Å and Si by 0.42 Å.", "nearest_atoms_Å": ["Si 0.73 0.72 0.03", "Ca -0.86 -0.86 -0.35", "C 1.38 1.38 1.50", "C 1.35 -0.89 -0.83", "C -0.89 1.35 -0.83", "C -1.18 -1.18 1.69", "Si -2.30 -2.30 0.53", "C -0.97 -3.17 -0.76", "C -3.17 -0.97 -0.76", "Si -2.14 0.21 -2.02", "Si 0.21 -2.14 -2.02", "C -0.95 -0.95 -2.97"]}, "Bader_charges_and_volumes_in_r²SCAN": "Ca +1.09 e and 9.0 Å³; Si +2.61 e and 5.5 Å³", "elastic_dipole_eV": {"r²SCAN": [31.3, 31.3, 31.5, -7.1, -7.1, 12.5], "HSE06": [30.9, 30.9, 31.0, -7.0, -7.0, 12.3], "PBEsol": [29.7, 29.7, 29.6, -6.2, -6.2, 11.4]}, "relaxation_volume_Å3": {"r²SCAN": 22.2, "HSE06": 21.4, "PBEsol": 21.4}, "relaxation_volume_with_the_Fermi_level_at_the_conduction_band_Å3": {"r²SCAN": 21.3, "HSE06": 20.5, "PBEsol": 20.2}}, "hop": {"largest_moves_between_its_ends": "Si by (0.6, 0.6, -0.8) Å and Ca by (0.2, 0.2, 0.7) Å", "barrier_eV": {"r²SCAN": 1.59, "HSE06": 1.53, "PBEsol": 1.3}, "migration_dipole_eV": {"r²SCAN": [1.3, 1.3, 1.5, -7.1, -7.1, 12.5], "HSE06": [1.0, 1.0, 1.1, -7.0, -7.0, 12.3], "PBEsol": [1.1, 1.1, 1.0, -6.2, -6.2, 11.4]}, "migration_volume_Å3": {"r²SCAN": 1.0, "HSE06": 0.7, "PBEsol": 0.8}, "slopes_of_the_barrier": {"meV_per_%_of_biaxial_strain": {"(0 0 1)": {"r²SCAN": -17, "HSE06": -12, "PBEsol": -15}, "(0 1 0), (1 0 0)": {"r²SCAN": -20, "HSE06": -14, "PBEsol": -13}}, "meV_per_%_of_strain_under_uniaxial_stress": {"[1 1 0]": {"r²SCAN": -126, "HSE06": -122, "PBEsol": -115}, "[1 -1 0]": {"r²SCAN": 108, "HSE06": 109, "PBEsol": 99}, "[1 0 -1], [0 1 -1]": {"r²SCAN": -77, "HSE06": -73, "PBEsol": -65}, "[0 1 1], [1 0 1]": {"r²SCAN": 56, "HSE06": 59, "PBEsol": 51}}}, "classical_rates_with_an_assumed_prefactor_of_1e13_per_s": {"at_400_°C": {"log10_of_hops_per_s": {"r²SCAN": 1.1, "HSE06": 1.6, "PBEsol": 3.3}, "factor_at_1_GPa_of_pressure": {"r²SCAN": 0.9, "HSE06": 0.93, "PBEsol": 0.92}, "range_of_the_methods_in_decades": 2.1}, "at_1000_°C": {"log10_of_hops_per_s": {"r²SCAN": 6.7, "HSE06": 7.0, "PBEsol": 7.9}, "factor_at_1_GPa_of_pressure": {"r²SCAN": 0.95, "HSE06": 0.96, "PBEsol": 0.96}, "range_of_the_methods_in_decades": 1.1}}}, "agreement_of_the_methods": "Each of the defect's volumes and slopes has 3 methods. Of the 11 that aren't close to zero, they agree on every sign, and their range is a median 9% of the largest size.", "series_in_r²SCAN": {"hydrostatic_pressure": {"volume_change_%": [-1.5, 0.0, 1.5], "pressure_GPa": [3.5, 0.0, -3.29], "lowest_form": {"mean_distance_from_Ca_to_its_4_nearest_C_Å": [2.249, 2.26, 2.271]}, "saddle": {"mean_distance_from_Ca_to_its_3_nearest_C_Å": [2.195, 2.206, 2.218]}, "barrier_eV": [1.608, 1.586, 1.566]}, "biaxial_strain_on_(0 0 1)_unless_another_is_named": {"strain_%": [-2.0, -1.0, 0.0, 1.0, 2.0], "stress_GPa": [-9.86, -4.76, 0.0, 4.44, 8.59], "volume_change_per_unit_strain": 1.35, "lowest_form": {"plane": ["(0 0 1)", "(0 0 1)", null, "(0 1 0)", "(0 1 0)"], "mean_distance_from_Ca_to_its_4_nearest_C_Å": [2.235, 2.247, 2.26, 2.268, 2.276]}, "saddle": {"plane": ["(0 0 1)", "(0 0 1)", null, "(0 1 0)", "(0 1 0)"], "mean_distance_from_Ca_to_its_3_nearest_C_Å": [2.184, 2.196, 2.206, 2.216, 2.228]}, "barrier_eV": [1.695, 1.632, 1.586, 1.577, 1.569]}, "uniaxial_stress_along_[1 1 0]_unless_another_is_named": {"strain_%": [-1.0, 0.0, 1.0], "stress_GPa": [-5.02, 0.0, 4.75], "volume_change_per_unit_strain": 0.72, "lowest_form": {"direction": ["[1 1 0]", null, "[1 -1 0]"], "mean_distance_from_Ca_to_its_4_nearest_C_Å": [2.257, 2.26, 2.27]}, "saddle": {"direction": ["[1 -1 0]", null, "[1 1 0]"], "mean_distance_from_Ca_to_its_3_nearest_C_Å": [2.2, 2.206, 2.212]}, "barrier_eV": [1.578, 1.586, 1.543]}}, "run_times": ["r²SCAN relaxation and search for lower states of the perfect supercell, in the DFT code (256 atoms): 128 s on 8 vCPUs (AMD EPYC).", "r²SCAN relaxation and search for lower states, in the DFT code (257 atoms): 209 s on 8 vCPUs (AMD EPYC).", "r²SCAN relaxations and searches for lower states under strain of the perfect supercell, in the DFT code, 5 runs (256 atoms): 185 to 572 s each on 8 vCPUs (AMD EPYC).", "r²SCAN relaxations and searches for lower states under strain, in the DFT code (257 atoms): 1,301 s on 8 vCPUs (Intel Xeon).", "r²SCAN saddle search and search for lower states, in the DFT code (257 atoms): 696 s on 8 vCPUs (AMD EPYC).", "r²SCAN saddle searches and searches for lower states under strain, in the DFT code (257 atoms): 8,398 s on 8 vCPUs (Intel Xeon).", "HSE06 relaxation and search for lower states of the perfect supercell, in the DFT code (256 atoms): 32 s on one H200.", "HSE06 relaxation and search for lower states, in the DFT code (257 atoms): 28 s on one H100.", "HSE06 saddle search and search for lower states, in the DFT code (257 atoms): 31 s on one H100.", "PBEsol relaxation and search for lower states of the perfect supercell, in the DFT code (256 atoms): 73 s on 8 vCPUs (AMD EPYC).", "PBEsol relaxation and search for lower states, in the DFT code (257 atoms): 170 s on 8 vCPUs (Intel Xeon).", "PBEsol saddle search and search for lower states, in the DFT code (257 atoms): 197 s on 8 vCPUs (Intel Xeon)."]}